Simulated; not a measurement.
{"formula": "Cd2At3Br", "space_group": "Pmm2", "property": "relaxed structure and formation energy", "method": {"name": "r²SCAN+rVV10", "program": "our DFT code", "known_error": "On layered crystals in our tests, it missed measured formation enthalpies by 0.08 eV per atom and volumes by 1.9% on average."}, "notes": ["A learned potential took the relaxation's first steps, and DFT finished it. No distortion of lower symmetry was looked for, except any that an order of spins or orbitals brings, so the crystal may be unstable against one.", "The values with spin–orbit coupling rest on a further run, with no atom moved. All the others leave it out. In our tests on six compounds, our DFT code and VASP differed by 0.01 eV per atom on average in the coupling's effect on the formation energy.", "The hull is built from a list of measured and predicted phases of these elements, in the same method. Most of those were relaxed by a learned potential and then loosely by DFT, which in a few left the potential's cell as it was.", "A label such as Cd1 counts that element's sites, in the structure's order.", "Our list of phases has no other structure of this formula, so none was compared.", "Nearly all the compounds of At from which the hull is built are copies of like elements' compounds, so a missing competing phase is likelier than usual.", "Spin–orbit coupling, left out unless a result names it, is strong in At. In our r²SCAN tests it raised four astatides' formation energies by 0.2 eV per At atom, lowered KAtF₄'s by as much, and narrowed the astatides' gaps by up to 0.9 eV.", "Astatine has no stable isotope, so this crystal is radioactive.", "The gap in r²SCAN+rVV10 is typically 20 to 30% too narrow, by our tests.", "With spin–orbit coupling a gap in r²SCAN+rVV10 is usually too narrow, so it needn't be nearer the real one than the gap without."], "values": {"formation_energy_eV_per_atom": -0.605, "energy_above_hull_meV_per_atom": 47, "band_gap_eV": 1.53, "gap_is_direct": true, "least_direct_gap_eV": 1.53, "density_g_per_cm3": 6.37, "volume_Å3_per_atom": 40.62, "magnetic_order": "none", "formation_energy_with_spin_orbit_eV_per_atom": -0.529, "band_gap_with_spin_orbit_eV": 0.83, "least_direct_gap_with_spin_orbit_eV": 0.83, "dimensions_of_bonding": 2, "is_polar": true, "nearest_neighbours_Å": {"Cd–Br": 2.65, "Cd–At": 2.87}, "neighbours": {"Cd1": "2 Br at 2.65 Å and 2 At at 2.88 Å [CdBr₂At₂ tetrahedron, angles 102 to 111°]", "Cd2": "4 At (2 at 2.87 and 2 at 2.90 Å) [CdAt₄ tetrahedron, angles 99 to 114°]", "At1": "2 Cd at 2.87 Å (99° apart)", "At2": "2 Cd at 2.88 Å (102° apart)", "At3": "2 Cd at 2.90 Å (101° apart)", "Br": "2 Cd at 2.65 Å (111° apart)"}, "lowest_mixture_of_other_formulas": [{"formula": "CdAt2", "space_group": "R-3m", "share_of_atoms": 0.75, "formation_energy_eV_per_atom": -0.52, "structure_is_by_analogy": true}, {"formula": "CdBr2", "space_group": "P6_3mc", "share_of_atoms": 0.25, "formation_energy_eV_per_atom": -1.048, "structure_is_from": "the Materials Project"}], "energy_above_that_mixture_meV_per_atom": 47}, "structure": {"cell": {"a": 4.38, "b": 4.469, "c": 12.452}, "sites": [["Cd", "1a", 0, 0, 0], ["Cd", "1d", 0.5, 0.5, 0.4743], ["At", "1b", 0, 0.5, 0.3247], ["At", "1b", 0, 0.5, 0.8543], ["At", "1c", 0.5, 0, 0.6223], ["Br", "1c", 0.5, 0, 0.12]], "relaxed_in": "r²SCAN+rVV10", "before_relaxation": {"source": "a guess, made by putting other elements into another crystal's structure, with its cell estimated from like compounds, by learned potentials and a fit to DFT's volumes", "space_group": "Pmm2", "cell": {"a": 4.363, "b": 4.481, "c": 12.874}, "sites": [["Cd", "1a", 0, 0, 0], ["Cd", "1d", 0.5, 0.5, 0.485], ["At", "1b", 0, 0.5, 0.3362], ["At", "1b", 0, 0.5, 0.8558], ["At", "1c", 0.5, 0, 0.6287], ["Br", "1c", 0.5, 0, 0.1188]]}}, "notes_on_the_results": {"notes": ["The strongest bonds, judged by their lengths, form layers, and the shortest contact between those is At–Br at 4.04 Å.", "The formation energy is relative to hcp Cd, solid At₂ (a calculated form, as the solid has never been made) and solid Br₂.", "The relaxed crystal is itself among the listed phases, one built by analogy with a form of Cd₂I₃Br.", "No moments survive from a start with parallel spins.", "The band gap is direct, at Γ."]}, "run_times": {"relaxation_and_ground_state": ["The learned potential PET-MAD, first guess at the structure, which DFT may not use (6 atoms): 9 s on 4 vCPUs (AMD EPYC).", "Our DFT code, r²SCAN+rVV10 single point, 2 runs (6 atoms): 19 s (32 k-points) and 57 s (40 k-points, spin-polarised) on 4 vCPUs (Intel Xeon).", "Our DFT code, r²SCAN+rVV10 relaxation (6 atoms, 40 k-points, 21 steps): 7.6 min on 4 vCPUs (Intel Xeon).", "Our DFT code, r²SCAN+rVV10 relaxation (6 atoms, 144 k-points, 4 steps): 58 s on 16 vCPUs (Intel Xeon).", "Our DFT code, r²SCAN+rVV10 single point with band energies, 2 runs (6 atoms, 36 k-points): 39 s (bands at 21 k-points) and 74 s (bands at 84 k-points) on 4 vCPUs (Intel Xeon).", "Our DFT code, r²SCAN+rVV10+SOC single point with band energies, 2 runs (6 atoms, 32 k-points): 33 s (bands at 13 k-points) and 3.4 min (with a search for the band edges over many further k-points) on 16 vCPUs (Intel Xeon).", "Together these used 2.0 vCPU-hours."]}}